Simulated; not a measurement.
{"formula": "Fe4P6ON12", "space_group": "I-43m", "property": "band gap and magnetic moments under pressure", "method": {"name": "r²SCAN, from cells of slightly less and more volume with the shape and atoms relaxed, at 0 K", "program": "dft", "known_error": "In our tests of r²SCAN on nine mostly stiff crystals without moments, the gap's dE/d ln V was on average 1.0 eV from the measured one and its dE/dP 7 meV per GPa, though a soft crystal's error per GPa can be many times that, and those tests say nothing of a magnet's slopes."}, "notes": ["The remaining notes are on the crystal's structure and ground state.", "r²SCAN can choose the wrong magnetic order, or give one to a crystal that really has none."], "caution": "Some of these results are doubtful; see the notes after them.", "structure": {"cell": {"a": 8.055}, "sites": [["Fe", "8c", 0.1458, 0.1458, 0.1458], ["P", "12d", 0.25, 0.5, 0], ["O", "2a", 0, 0, 0], ["N", "24g", 0.1381, 0.1381, 0.4028]], "relaxed_in": "r²SCAN", "starting_structure": "a guess, made by putting other elements into another crystal's structure, and relaxing or resizing it with learned potentials"}, "values": {"gap_slope_with_pressure_meV_per_GPa": -3.1, "gap_slope_with_log_volume_eV": 0.52, "least_direct_gap_slope_with_log_volume_eV": 0.27, "log_moment_slope_with_log_volume": 0.15, "hydrostatic_bulk_modulus_GPa": 167}, "ground_state": {"method": "r²SCAN", "program": "dft", "energy_above_hull_meV_per_atom": 0, "band_gap_eV": 0.97, "magnetic_order": "ferrimagnetic"}, "notes_on_the_results": {"notes": ["With 2% less and more volume (steps of 0.02 in ln V), and the shape and atoms relaxed, in the same magnetic order, the pressure changes by +3.47 and −3.20 GPa, which is a bulk modulus of 167 GPa.", "The r²SCAN gap changes by −11 meV when squeezed and by +10 meV when stretched, so dE/d ln V is 0.52 eV and dE/dP is −3.1 meV per GPa.", "The least direct gap changes by −6 meV when squeezed and by +5 meV when stretched, so its dE/d ln V is 0.27 eV and its dE/dP is −1.6 meV per GPa.", "The integral of the spin density's size, which is 0.67 μB per atom, changes by −0.32% when squeezed and by +0.29% when stretched, so d ln m/d ln V is 0.15.", "Its elastic constants didn't settle whether the structure is mechanically stable, and these results are for it with its symmetry kept.", "A slope of under 1 eV in the volume is within the method's error, so even its sign is unsure.", "The remaining notes are on the crystal's structure and ground state.", "Its opposed Fe moments are equal, as in an antiferromagnet, and it counts as ferrimagnetic only because the cell that was calculated lacks the symmetry that relates their sites in the structure that is given.", "A distortion to a lower symmetry strains the crystal by up to 0.2% and shifts atoms by up to 0.05 Å, which is averaged out in the structure that is given.", "Without a U, the gap in r²SCAN of a compound with moments on an open d shell can be several times too narrow."]}, "run_times": {"this_property": ["r²SCAN relaxation in a fixed cell, 7 runs (23 atoms, 168 k-points, spin-polarised): from 71 s (2 steps) to 2.4 min (5 steps) on 16 vCPUs, summing to 13 min.", "r²SCAN single point with band energies, 3 runs (23 atoms, 168 k-points, spin-polarised): from 48 s (bands at 29 k-points) to 52 s (bands at 63 k-points) on 16 vCPUs (AMD EPYC), summing to 2.5 min.", "Together these used 4.0 vCPU-hours."]}}